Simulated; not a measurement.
{"formula": "RuB2", "space_group": "Pmmn", "property": "vacancy", "of": {"defect": "B vacancy", "charge": 0}, "method": {"name": "r²SCAN supercell, relaxed in a fixed cell", "program": "dft", "known_error": "In 25 pure metals the vacancy's energy was 0.3 eV from the measured one on average and up to 1.1 eV off; no alloy or metallic compound was checked, and of magnetic compounds only two oxides, whose O vacancies were 0.3 and 0.9 eV too high."}, "notes": ["It is in a supercell of 72 atoms that repeats every 9.3 Å.", "In the compound the chemical potential of B is at most its element's, and wherever it is lower, the vacancy costs less by as much."], "caution": "The crystal's structure or ground state is in some doubt; see the notes after the results.", "values": {"formation_energy_with_its_atom_put_in_its_element_eV": 0.9, "the_same_with_no_atom_moved_eV": 1.28, "element_as": "α-rhombohedral B (space group R-3m)", "change_of_net_moment_muB": 0.0}, "structure": {"origin_choice": 2, "cell": {"a": 2.867, "b": 4.644, "c": 4.038}, "sites": [["Ru", "2a", 0.25, 0.25, 0.1532], ["B", "4e", 0.25, 0.054, 0.6374]], "relaxed_in": "r²SCAN", "starting_structure": "a measured one from the Crystallography Open Database"}, "ground_state": {"method": "r²SCAN", "program": "dft", "energy_above_hull_meV_per_atom": 0, "magnetic_order": "none"}, "notes_on_the_results": {"notes": ["Relaxing moves the nearest atoms: 3 B by 0.07 Å inwards on average; 3 Ru by 0.05 Å outwards on average.", "A learned potential (PET-OMat) gave DFT its first guess, and found no other low minimum by pushing the atoms around this vacancy.", "The remaining notes are on the crystal's structure and ground state.", "Learned potentials relaxed some other structures of this formula and put them higher, and DFT didn't calculate them, so one may still be lower."]}, "run_times": {"this_property": ["The learned potential PET-OMat, relaxations of a supercell with a vacancy (71 atoms, 1 defect position): 28 s on 16 vCPUs (AMD EPYC).", "r²SCAN relaxation in a fixed cell, 2 runs (3×3×3 k-mesh, 4 steps): 2.7 min (71 atoms) and 3.0 min (72 atoms) on 16 vCPUs.", "r²SCAN single point, 4 runs (71 atoms): from 32 s (3×3×3 k-mesh) to 2.8 min (3×3×3 k-mesh, spin-polarised) on 16 vCPUs, summing to 7.9 min.", "r²SCAN single point, 2 runs (6 atoms): 2 s (324 k-points) and 9 s (2,880 k-points) on 4 vCPUs (AMD EPYC).", "Together these used 3.8 vCPU-hours.", "Its runs, timed or not, include those on the perfect crystal, but not any shared ones behind its element's energy."]}}